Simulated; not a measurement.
{"conductor": "TaN (WC type)", "space_group": "P-6m2 (187)", "shape": "a free-standing wire along [2-1-10]", "atoms_in_the_bare_cut's_repeat": "Ta14N14", "nominal_diameter_nm_at_r²SCAN's_lattice": 1.14, "series": ["The wires of TaN (WC type) along [2-1-10]", "Conductors' bare wires of about 1.25 nm in diameter"], "about": "The ballistic conductance counts the channels that are open along the current, with the atoms at rest. It's the most that this perfect periodic structure could pass, with ideal contacts, and isn't a resistivity: a real line conducts far less once it's longer than a mean free path, and roughness can scatter its surface's states most.", "method": "Plane-wave PAW DFT in VASP, in r²SCAN, PBEsol and RPBE, at 450 eV, with the datasets N and Ta_pv, about 11 Å of vacuum and no dipole correction. The structure is r²SCAN's, and in PBEsol and RPBE it's scaled evenly to that method's own bulk volume, without being relaxed again. The self-consistent run, which gives the work function, has a Gaussian smearing of 0.06 eV, and k-points that span 60 Å or more. In its fixed potential we took the bands and their slopes at 77 k-points in r²SCAN, on a mesh that is 3 times as fine near the Fermi level. Our own script then continued each level linearly across its cell of that mesh, found the chemical potential at 300 K, and averaged the number of open channels over the electrons' energies. The bulk's values are calculated likewise, along the same direction. The nominal diameter and cross-section are those of a cylinder that holds the conductor's atoms at the bulk's mean volume for an atom. The excess energy is at 0 K, over as much of the bulk crystal as its atoms make. 1 fΩ m² is 10⁻¹⁵ Ω m², and one quantum is 77.5 µS.", "structure_found_by": "Of the round cuts of about this diameter through the crystal, we took the one that breaks the fewest bonds for its girth and keeps near the formula, by a count of bonds and not by DFT. It keeps r²SCAN's bulk lattice along its axis, in the shortest repeat. PBEsol relaxed all its atoms, both as cut and from a shaken start with no symmetry. The shaken one ended no lower, to within 9 meV, so r²SCAN then relaxed the other. Longer repeats and other packings weren't searched, so it needn't be the lowest form, and a real wire might reconstruct or break up. r²SCAN's relaxation has 0.1 eV of smearing, and k-points that span 40 Å or more. With those it also tried a start with parallel moments and one with mixed signs. The cell is 0.531 eV lower with moments, so it was relaxed again with them, and the other methods start from those. Each method's final run also started from larger moments, whose state is taken, with no further relaxation, if it's over 3 meV lower. r²SCAN was also searched again with its final run's settings, from parallel and mixed moments, and the lowest settled state is taken if it's over 3 meV lower, in that method alone and with no further relaxation. Another magnetic order may be lower still.", "tests": "Our sums gave free electrons' exact conductance within 1% in one, two and three dimensions, but they can miscount at a node or a small gap, usually upwards, unless the mesh there is very fine. Several metals' bulk conductances are within about 1% of those that a second code, our DFT code, gave by another method, and CoSi's and CuAl2's within 3%. A finer mesh moved most tested bulks' by at most about 1%. In six wires, of Cu, Ru, Mo, NiAl, CoSi and NbAs, a cutoff of 600 eV, 5 Å more vacuum or denser k-points in the self-consistent run moved r²SCAN's conductance by at most 1.3%, its excess energy by 0.2% and its work function by 0.09 eV (2%). Two other settings matter more. ", "lab_check": "The conductance hasn't been checked against measurements. The work functions missed our check, on 24 clean faces of ten elements, in films of 1.5 nm or more, against Derry, Kern and Worth's recommended values (as arXiv:1902.07811 quotes them). On average r²SCAN's were 0.28 eV (5.9%) off, PBEsol's 0.20 eV (4.2%) and RPBE's 0.41 eV (8.7%), mostly too low, where our mark was 5%. Their changes between faces were 38 to 43% off, against a mark of 35%, though about 89% had the right sign.", "doubts": ["Some of these results are doubtful; see the notes after them."], "results": {"r²SCAN": {"ballistic_conductance_along": {"[2-1-10]": {"in_quanta_of_2e2_over_h": 4.99, "per_area_of_the_cross_section_per_fOhm_m2": 0.376, "the_bulk's_per_fOhm_m2": 0.0358, "over_the_bulk's": 10.5, "quanta_with_the_chemical_potential_shifted_by_eV": {"-0.2": 4.96, "-0.1": 4.8, "+0.1": 4.89, "+0.2": 4.01}, "percent_in_the_up_spin": 50, "conductivity_over_the_bulk's_if_all_states_had_one_lifetime": 13.3}}, "density_of_states_at_the_chemical_potential_per_eV_and_atom_of_the_conductor": 0.143, "the_bulk's_density_of_states": 0.0277, "work_function_eV": 4.51, "excess_energy_eV_per_atom": 0.799, "excess_energy_per_nominal_surface_J_m2": 3.4, "moments_in_the_atoms'_spheres_muB": {"least": -0.5, "most": 0.37, "sum": 0.22}}, "PBEsol": {"lengths_scaled_by": 0.9952, "ballistic_conductance_along": {"[2-1-10]": {"in_quanta_of_2e2_over_h": 5.93, "per_area_of_the_cross_section_per_fOhm_m2": 0.451, "the_bulk's_per_fOhm_m2": 0.0464, "over_the_bulk's": 9.72, "quanta_with_the_chemical_potential_shifted_by_eV": {"-0.2": 7.24, "-0.1": 6.7, "+0.1": 6.15, "+0.2": 6.83}, "percent_in_the_up_spin": 48, "conductivity_over_the_bulk's_if_all_states_had_one_lifetime": 8.95}}, "density_of_states_at_the_chemical_potential_per_eV_and_atom_of_the_conductor": 0.297, "the_bulk's_density_of_states": 0.0345, "work_function_eV": 4.55, "excess_energy_eV_per_atom": 0.829, "excess_energy_per_nominal_surface_J_m2": 3.56, "moments_in_the_atoms'_spheres_muB": {"least": -0.41, "most": 0.32, "sum": 0.13}}, "RPBE": {"lengths_scaled_by": 1.0087, "ballistic_conductance_along": {"[2-1-10]": {"in_quanta_of_2e2_over_h": 5.79, "per_area_of_the_cross_section_per_fOhm_m2": 0.429, "the_bulk's_per_fOhm_m2": 0.0413, "over_the_bulk's": 10.4, "quanta_with_the_chemical_potential_shifted_by_eV": {"-0.2": 7.09, "-0.1": 6.51, "+0.1": 4.84, "+0.2": 5.67}, "percent_in_the_up_spin": 51, "conductivity_over_the_bulk's_if_all_states_had_one_lifetime": 10.4}}, "density_of_states_at_the_chemical_potential_per_eV_and_atom_of_the_conductor": 0.309, "the_bulk's_density_of_states": 0.034, "work_function_eV": 4.36, "excess_energy_eV_per_atom": 0.681, "excess_energy_per_nominal_surface_J_m2": 2.84, "moments_in_the_atoms'_spheres_muB": {"least": -0.44, "most": 0.36, "sum": 0.13}}, "PBEsol+SOC": {"no_result": "It's magnetic in PBEsol, and we added spin–orbit coupling only where there are no moments."}}, "agreement_on_the_conductance_per_area": {"[2-1-10]": {"range_across_methods_as_percent_of_their_mean": 18, "it_is": "above the bulk's in every method"}}, "inside_the_wire": {"about": "In r²SCAN. The shares of the conductance along [2-1-10] weigh each state by its projections on the atoms' spheres, which favour d orbitals.", "a_bond_joins_atoms_of_the_ideal_cut_within_A": 2.67, "percent_of_the_bulk's_bonds_lost": 19, "mean_change_in_a_bond's_length_percent": -2.1, "widest_distance_across_between_nuclei_A": 10.7, "percent_of_atoms_that_lost_a_bond": 50, "percent_of_the_conductance_on_those": 70}, "structure_in_r²SCAN": {"repeat_A": [[2.9372, 0.0, 0.0]], "currents'_directions": {"[2-1-10]": [1.0, 0.0, 0.0]}, "atoms_A": [["Ta", 0.0, 5.125, 8.553], ["N", 0.0, 6.551, 10.252], ["Ta", 1.469, 5.139, 11.109], ["N", 0.0, 3.725, 10.257], ["N", 1.469, 6.589, 7.711], ["N", 1.469, 3.767, 7.706], ["Ta", 0.0, 7.998, 8.577], ["Ta", 1.469, 7.979, 11.084], ["Ta", 0.0, 2.131, 8.563], ["Ta", 1.469, 5.227, 5.973], ["Ta", 1.469, 2.236, 11.167], ["N", 1.469, 6.613, 12.787], ["N", 1.469, 3.835, 12.814], ["N", 0.0, 9.41, 10.253], ["Ta", 0.0, 5.229, 13.645], ["Ta", 1.469, 8.038, 6.099], ["N", 0.0, 6.693, 5.39], ["N", 1.468, 9.411, 7.771], ["N", 0.0, 3.786, 5.368], ["Ta", 1.469, 2.387, 5.925], ["N", 0.0, 1.131, 10.253], ["N", 1.469, 1.204, 7.425], ["Ta", 0.0, 8.142, 13.51], ["Ta", 0.0, 2.301, 13.651], ["N", 1.468, 9.358, 12.712], ["Ta", 0.0, 10.803, 8.672], ["N", 1.469, 1.161, 13.213], ["Ta", 1.469, 10.83, 11.147]], "their_moments_muB": [0.0, 0.0, 0.01, -0.01, 0.0, 0.01, 0.03, 0.0, 0.12, 0.02, 0.12, 0.0, 0.0, 0.01, -0.24, 0.37, 0.02, 0.0, 0.06, 0.3, 0.02, 0.01, 0.35, 0.02, 0.01, -0.48, 0.0, -0.49]}, "notes_on_the_results": {"doubts": ["It has moments in r²SCAN, unlike the bulk in these runs. r²SCAN tends to overestimate a metal's moments, so they may be too large or spurious."]}, "run_times": ["r²SCAN relaxation of a bulk crystal, in VASP, 2 runs (2 atoms): 12 to 44 s each on 16 vCPUs (AMD EPYC, Intel Xeon).", "r²SCAN bands of a bulk crystal, in VASP (2 atoms): 494 s on 16 vCPUs (AMD EPYC).", "PBEsol relaxation of a bulk crystal, in VASP, 2 runs (2 atoms): 13 to 15 s each on 16 vCPUs (Intel Xeon).", "PBEsol bands of a bulk crystal, in VASP (2 atoms): 133 s on 16 vCPUs (Intel Xeon).", "RPBE relaxation of a bulk crystal, in VASP, 2 runs (2 atoms): 20 to 30 s each on 16 vCPUs (AMD EPYC).", "RPBE bands of a bulk crystal, in VASP (2 atoms): 160 s on 16 vCPUs (AMD EPYC).", "PBEsol bands with spin–orbit coupling of a bulk crystal, in VASP (2 atoms): 772 s on 16 vCPUs (AMD EPYC).", "PBEsol relaxation of a wire, in VASP, 2 runs (28 atoms): 1,330 to 1,444 s each on 32 vCPUs (AMD EPYC, Intel Xeon).", "r²SCAN relaxation of a wire, in VASP, 2 runs (28 atoms): 802 to 969 s each on 32 vCPUs (AMD EPYC, Intel Xeon).", "r²SCAN single point of a wire, in VASP, 5 runs (28 atoms): 597 to 8,154 s each on 32 vCPUs (AMD EPYC, Intel Xeon).", "r²SCAN relaxation of a wire, in VASP, which ended unfinished (28 atoms): 10,270 s on 32 vCPUs (Intel Xeon).", "r²SCAN bands of a wire, in VASP (28 atoms): 4,635 s on 32 vCPUs (AMD EPYC).", "r²SCAN single point of a bulk crystal, in VASP (2 atoms): 99 s on 16 vCPUs (AMD EPYC).", "PBEsol bands of a wire, in VASP (28 atoms): 3,000 s on 32 vCPUs (AMD EPYC).", "PBEsol single point of a wire, in VASP (28 atoms): 434 s on 32 vCPUs (Intel Xeon).", "PBEsol single point of a bulk crystal, in VASP (2 atoms): 27 s on 16 vCPUs (AMD EPYC).", "RPBE bands of a wire, in VASP (28 atoms): 2,271 s on 32 vCPUs (Intel Xeon).", "RPBE single point of a wire, in VASP (28 atoms): 497 s on 32 vCPUs (AMD EPYC).", "RPBE single point of a bulk crystal, in VASP (2 atoms): 30 s on 16 vCPUs (Intel Xeon)."]}